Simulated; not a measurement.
{"formula": "ScPSe2S2", "space_group": "P-1", "property": "Bader charges", "method": {"name": "r²SCAN+rVV10, with Bader's analysis of the density", "program": "our DFT code", "known_error": "In our tests on over 100 crystals, our DFT code's and VASP's mean charges of an element differed by 0.01 e in the median, and by about 0.3 e at most, in perchlorates, where our DFT code's match a calculation with all the electrons."}, "notes": ["A Bader charge is not an oxidation state: in a salt it's usually smaller, and in an alloy it also counts how the atoms share the space.", "Our own script averages the atoms' charges, and gives any maximum of the density on a bond between two like atoms of a non-metal or metalloid to those atoms.", "The remaining notes are on the crystal's structure and ground state.", "The gap in r²SCAN+rVV10 is typically 20 to 30% too narrow, by our tests."], "caution": "The crystal's structure or ground state is in some doubt; see the notes after the results.", "structure": {"cell": {"a": 6.4, "b": 6.719, "c": 6.862, "alpha": 83.04, "beta": 89.08, "gamma": 79.59}, "sites": [["Sc", "2i", 0.2113, 0.187, 0.0672], ["P", "2i", 0.317, 0.7793, 0.81], ["Se", "2i", 0.0702, 0.0563, 0.736], ["Se", "2i", 0.1186, 0.5475, 0.7796], ["S", "2i", 0.4111, 0.7853, 0.0946], ["S", "2i", 0.422, 0.2499, 0.3587]], "relaxed_in": "r²SCAN+rVV10", "starting_structure": "a calculated one from the Open Quantum Materials Database"}, "values": {"mean_charges_e": {"Sc": 1.82, "P": 1.09, "Se": -0.6, "S": -0.86}, "mean_basin_volumes_Å3": {"Sc": 10.8, "P": 12.1, "Se": 31.2, "S": 29.4}}, "ground_state": {"method": "r²SCAN+rVV10", "program": "our DFT code", "energy_above_hull_meV_per_atom": 10, "magnetic_order": "none"}, "notes_on_the_results": {"notes": ["The remaining notes are on the crystal's structure and ground state.", "Another structure of this formula, one from OQMD in space group P-1 too but with its atoms arranged differently, lies 6 meV per atom below the crystal."]}, "run_times": {"this_property": ["Our DFT code, r²SCAN+rVV10 single point with Bader charges (12 atoms, 144 k-points): 17 s on 16 vCPUs (AMD EPYC)."]}}